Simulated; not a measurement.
{"formula": "Sr2AcTaN4", "space_group": "Pmn2_1", "property": "relaxed structure and formation energy", "method": {"name": "r²SCAN", "program": "dft", "known_error": "On compounds other than oxides and halides in our tests, it missed measured formation enthalpies by 0.06 eV per atom and volumes by 1.6% on average."}, "notes": ["A learned potential took the relaxation's first steps, and DFT finished it. No distortion of lower symmetry was looked for, except any that an order of spins or orbitals brings, so the crystal may be unstable against one.", "The values with spin–orbit coupling rest on a further run, with no atom moved. All the others leave it out.", "The hull is built from a list of measured and predicted phases of these elements, in the same method. Most of those were relaxed by a learned potential and then loosely by DFT, which in a few left the potential's cell as it was.", "In our tests the cohesive energies of 22 transition metals missed by 0.4 eV per atom on average, and a compound carries its elements' errors in proportion.", "A label such as N1 counts that element's sites, in the structure's order.", "The formation energy is relative to fcc Sr (ferromagnetic in r²SCAN, unlike the real metal; the moments lower that metal by about 8 meV per Sr atom), fcc Ac, bcc Ta and N₂ molecules.", "Our list of phases has no other structure of this formula, so none was compared.", "Actinium has no stable isotope, so this crystal is radioactive.", "The gap in r²SCAN is typically 20 to 30% too narrow, by our tests."], "values": {"formation_energy_eV_per_atom": -1.337, "energy_above_hull_meV_per_atom": 3, "cohesive_energy_eV_per_atom": 5.62, "band_gap_eV": 1.9, "gap_is_direct": false, "least_direct_gap_eV": 1.93, "density_g_per_cm3": 6.58, "volume_Å3_per_atom": 20.16, "magnetic_order": "none", "formation_energy_with_spin_orbit_eV_per_atom": -1.337, "band_gap_with_spin_orbit_eV": 1.87, "least_direct_gap_with_spin_orbit_eV": 1.9, "dimensions_of_bonding": 3, "is_polar": true, "nearest_neighbours_Å": {"Ta–N": 1.93, "Ac–N": 2.41, "Sr–N": 2.43}, "neighbours": {"Sr": "5 N (4 at 2.43 to 2.60 and 1 at 3.28 Å) [distorted SrN₅ trigonal bipyramid]", "Ac": "5 N (4 at 2.41 to 2.62 and 1 at 3.22 Å), 4 Ta (1 at 3.56, 1 at 3.77 and 2 at 3.93 Å) and 6 Sr (2 at 3.74, 2 at 3.77 and 2 at 3.90 Å) [distorted AcN₅ trigonal bipyramid]", "Ta": "4 N (1 at 1.93 and 3 at 1.98 Å), 4 Ac (1 at 3.56, 1 at 3.77 and 2 at 3.93 Å) and 6 Sr (2 at 3.58, 2 at 3.81 and 2 at 3.94 Å) [TaN₄ tetrahedron, angles 103 to 116°]", "N1": "1 Ta at 1.98 Å, 2 Sr at 2.60 Å and 2 Ac at 2.62 and 3.22 Å", "N2": "1 Ta at 1.93 Å, 1 Ac at 2.41 Å and 2 Sr at 2.43 Å", "N3": "1 Ta at 1.98 Å, 3 Sr (2 at 2.57 and 1 at 3.28 Å) and 1 Ac at 2.57 Å"}, "shortest_distances_of_other_pairs_Å": {"Sr–Sr": 3.72}, "lowest_mixture_of_other_formulas": [{"formula": "Sr2TaN3", "space_group": "C2/c", "share_of_atoms": 0.75, "formation_energy_eV_per_atom": -1.357, "structure_is_from": "the Materials Project"}, {"formula": "AcN", "space_group": "P6_3mc", "share_of_atoms": 0.25, "formation_energy_eV_per_atom": -1.291, "structure_is_from": "the Materials Project"}], "energy_above_that_mixture_meV_per_atom": 3}, "structure": {"cell": {"a": 7.821, "b": 7.108, "c": 5.802}, "sites": [["Sr", "4b", 0.2443, 0.164, 0], ["Ac", "2a", 0, 0.3647, 0.4974], ["Ta", "2a", 0, 0.6793, 0.9743], ["N", "2a", 0, 0.4081, 0.0492], ["N", "2a", 0, 0.6817, 0.6424], ["N", "4b", 0.2147, 0.8077, 0.0615]], "relaxed_in": "r²SCAN", "before_relaxation": {"source": "a calculated one from the Alexandria database", "space_group": "Pmn2_1", "cell": {"a": 7.853, "b": 7.103, "c": 5.874}, "sites": [["Sr", "4b", 0.2453, 0.1651, 0], ["Ac", "2a", 0, 0.3628, 0.4975], ["Ta", "2a", 0, 0.6778, 0.9775], ["N", "2a", 0, 0.4057, 0.0577], ["N", "2a", 0, 0.6789, 0.6464], ["N", "4b", 0.2153, 0.8073, 0.0652]]}}, "notes_on_the_results": {"notes": ["Through its 5 N, Sr shares edges with 2 Sr, 2 Ac and 1 Ta, and corners with 4 Sr (Sr–N–Sr 95 to 165°), 2 Ac and 3 Ta. Through its 5 N, Ac shares edges with 4 Sr and 1 Ta, and corners with 4 Sr, 2 Ac (Ac–N–Ac 168°) and 3 Ta. Through its 4 N, Ta shares edges with 2 Sr and 1 Ac, and corners with 6 Sr and 3 Ac.", "No moments survive from a start with parallel spins.", "The band gap is indirect, from the zone-boundary point k = (0, 0.5, 0) to Γ. The least direct gap lies at Γ. Here k is in the reciprocal axes of the conventional cell."]}, "run_times": {"relaxation_and_ground_state": ["The learned potential PET-MAD, first guess at the structure, which DFT may not use (16 atoms): 15 s on 4 vCPUs (AMD EPYC).", "r²SCAN single point, 3 runs (16 atoms): from 12 s (24 k-points) to 85 s (120 k-points) on 4 vCPUs, summing to 2.7 min.", "r²SCAN relaxation (16 atoms, 36 k-points, 9 steps): 2.4 min on 4 vCPUs (AMD EPYC).", "r²SCAN single point with band energies (16 atoms, 36 k-points, bands at 55 k-points): 16 s on 16 vCPUs (AMD EPYC).", "r²SCAN single point with band energies (16 atoms, 36 k-points, bands at 8 k-points): 21 s on 4 vCPUs (AMD EPYC).", "r²SCAN+SOC single point with band energies (16 atoms, 24 k-points, bands at 11 k-points): 49 s on 16 vCPUs (AMD EPYC).", "Together these used 40 vCPU-minutes."]}}